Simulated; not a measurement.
{"formula": "Ni2Pt4Cu3", "space_group": "C2/m", "property": "Bader charges", "method": {"name": "r²SCAN, with Bader's analysis of the density", "program": "our DFT code", "known_error": "In our tests on over 100 crystals, our DFT code's and VASP's mean charges of an element differed by 0.01 e in the median, and by about 0.3 e at most, in perchlorates, where our DFT code's match a calculation with all the electrons."}, "notes": ["Sites are numbered by element in the order of the structure's list, and are given only where an element's atoms differ by 0.05 e or more.", "A Bader charge is not an oxidation state: in a salt it's usually smaller, and in an alloy it also counts how the atoms share the space.", "Our own script averages the atoms' charges, and gives any maximum of the density on a bond between two like atoms of a non-metal or metalloid to those atoms.", "Electrons between the atoms, as in an electride, count as an atom's unless the density has a maximum there.", "The values leave out spin–orbit coupling.", "The remaining notes are on the crystal's structure and ground state.", "r²SCAN can give a metal moments that are too large, or that the real one lacks, and can choose the wrong order."], "structure": {"cell": {"a": 8.152, "b": 3.812, "c": 7.918, "beta": 105.76}, "sites": [["Ni", "4i", 0.3323, 0, 0.7752], ["Pt", "4i", 0.005, 0, 0.3338], ["Pt", "4i", 0.334, 0, 0.1129], ["Cu", "2a", 0, 0, 0], ["Cu", "4i", 0.3341, 0, 0.4492]], "relaxed_in": "r²SCAN", "starting_structure": "a calculated one from the Alexandria database"}, "values": {"mean_charges_e": {"Ni": 0.42, "Pt": -0.45, "Cu": 0.32}, "charges_of_unlike_sites_e": {"Pt1": -0.49, "Pt2": -0.41, "Cu1": 0.38, "Cu2": 0.29}, "mean_basin_volumes_Å3": {"Ni": 10.2, "Pt": 16.7, "Cu": 10.3}}, "ground_state": {"method": "r²SCAN", "program": "our DFT code", "energy_above_hull_meV_per_atom": 24, "magnetic_order": "ferromagnetic"}, "run_times": {"this_property": ["Our DFT code, r²SCAN single point with Bader charges (9 atoms, 864 k-points, spin-polarised): 1.7 min on 16 vCPUs (AMD EPYC)."]}}